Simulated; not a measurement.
{"formula": "CaF2", "space_group": "Fm-3m", "property": "self-trapping of a carrier as a small polaron", "of": {"carrier": "electron"}, "method": {"name": "r²SCAN supercell at one k-point, searched from several distortions in PBEsol, with the carrier's self-interaction avoided by taking its energy from an orbital of the distorted, neutral cell and its forces from a run with a twentieth of it, and corrected for the cell's size", "program": "VASP 6.6.1, with our DFT code for the permittivities, and pydefect 0.10.1 for the correction", "known_error": "In 34 cases in oxides and halides, of which only three were free holes, it agreed with measurement on whether a carrier traps itself."}, "notes": ["The remaining notes are on the crystal's structure and ground state.", "The gap of a halide in r²SCAN is typically 25 to 35% too narrow, by our tests."], "caution": "Some of these results are doubtful; see the notes after them.", "values": {"trapping_energy_eV": null}, "structure": {"cell": {"a": 5.44}, "sites": [["Ca", "4a", 0, 0, 0], ["F", "8c", 0.25, 0.25, 0.25]], "relaxed_in": "r²SCAN", "starting_structure": "a measured one from the Crystallography Open Database"}, "ground_state": {"method": "r²SCAN", "program": "our DFT code", "energy_above_hull_meV_per_atom": 0, "magnetic_order": "none"}, "notes_on_the_results": {"notes": ["The supercell has 60 atoms, and its images lie 10.2 Å apart. In that cell, at one mean-value k-point, away from Γ, VASP relaxed two starting distortions with PBEsol, and then with r²SCAN the lowest that stayed localised. In r²SCAN, at that k-point, the undistorted cell's lowest empty orbital is 51% on Ca and 49% on F, counting only what lies within spheres about the atoms, which would miss much of it if it is s-like. The electron's level is the energy of the lowest empty orbital of the distorted, neutral cell.", "The numbers below aren't settled, and the electron may not be trapped at all, since it is spread over many atoms, and bound only by the correction for the cell's size.", "The electron traps itself, and gains 0.47 eV over a free one at the conduction-band bottom. Its level lies 2.24 eV below that edge, and the distortion costs 1.77 eV of that. But little of this electron lies on any one atom. Beside defects, such electrons came out up to 1 eV deeper than in HSE06, so it may really be free.", "12% of its orbital is on one Ca, with 55% in all on five more Ca, up to 5.2 Å away. The first Ca's 8 bonds to F, of 2.36 Å, change by between −0.02 and +0.07 Å.", "These energies already include pydefect's correction for the cell's small size, mostly for the ions' polarisation beyond it. It lowers the electron's energy by 0.67 eV and deepens its level by 1.35 eV, but those parts depend on the supercell, and only the totals belong to the crystal. The correction uses a high-frequency permittivity of 2.2, and a static permittivity of 7.2.", "Hopping barrier: not settled, since at a hop's midpoint the carrier spreads too far for this cell to show whether it is still bound.", "The remaining notes are on the crystal's structure and ground state.", "Only estimates put some other structures of this formula higher, so one may still be lower. They rest partly on a stored DFT result in our DFT code's r²SCAN+rVV10, shifted by a fit to the scale of our DFT code's r²SCAN, and partly on a structure that a learned potential relaxed, and DFT didn't."]}, "run_times": {"this_property": ["Our DFT code, r²SCAN single point (3 atoms, 6×6×6 k-mesh): 3 s on 4 vCPUs (AMD EPYC).", "Our DFT code, r²SCAN DFPT Γ-point phonons, permittivity and Born charges with their ground state (3 atoms, 6×6×6 k-mesh, 6×6×6 k-mesh for the density and further k-points of its own for the field's response): 6 s on 4 vCPUs (AMD EPYC).", "pydefect, finite-size charge corrections, 8 runs: 2 to 4 s each on 4 vCPUs (Intel Xeon), summing to 20 s."]}}